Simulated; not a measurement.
{"formula": "Mg2TiO4", "space_group": "Fd-3m", "property": "point defect", "of": {"defect": "N on O's site"}, "method": {"name": "r²SCAN supercell at one k-point, searched from several starting structures in PBEsol, relaxed in VASP, given its energies by single points in our DFT code, corrected for its size, and set against HSE06's band edges", "program": "VASP 6.6.1 for the supercells' structures, with our DFT code for their energies, our DFT code for the band edges and the permittivity, and pydefect 0.10.1 for the correction", "known_error": "Twenty-four acceptors' levels were 0.26 eV from measured ones on average, and mostly too deep; formation energies were 0.5 eV off for Schottky and Frenkel pairs, nearly all in halides, and a like calculation of neutral oxygen vacancies was 0.8 eV off. All those tests but the oxygen vacancies' had VASP's energies for the supercells, and not our DFT code's. The cells weren't relaxed again in our DFT code, which would usually change the energies only slightly. A capture's relaxation and emission peak are more sensitive to that."}, "notes": ["Charges from +1 to −1 were calculated, in a supercell of 84 atoms whose images lie 10.3 Å apart. There, at one mean-value k-point, away from Γ, VASP relaxed ten defect structures with PBEsol, and then, with r²SCAN, the best at each charge that the defect held. A relaxation stops, often at its first step in the second functional, once it is predicted to gain under 4 meV more in the first or 8 meV in the second, and that gain is counted. One that runs out of steps may have up to 50 meV left. The size correction (after Kumagai and Oba) uses a static permittivity of 9.6.", "Each charge's spin was chosen at a k-point that splits degenerate levels, and in PBEsol unless another came close there, so a higher one may be the true one. Only the nearest neighbours are listed, so longer bonds may be left out. In such a compound of Ti, HSE06's gap may be too wide as well as too narrow, and the levels' depths err with it. The edges' error also passes into the formation energies of charged states, and of those with a shallow or localised carrier.", "The remaining notes are on the crystal's structure and ground state.", "In a wide-gap oxide of Ti, V, Nb, Ta, Mo or W, the gap in r²SCAN is typically 0 to 15% below the measured edge of absorption, by our tests."], "values": {"host_band_gap_eV": 6.3, "stable_charges": [1, 0, -1], "transition_levels": [{"charges": "+1/0", "above_valence_band_eV": 1.87, "below_conduction_band_eV": 4.43}, {"charges": "0/-1", "above_valence_band_eV": 2.8, "below_conduction_band_eV": 3.5}], "formation_energy_with_fermi_level_at_valence_band_top_eV": {"+1": null, "0": 2.99, "-1": 5.79}, "formation_energy_with_fermi_level_in_mid_gap_eV": 2.64, "growth_for_these_energies": {"favours_the_defect": "most", "chemical_potentials_from_elements_at_0_K_eV": {"N": -1.03, "O": -3.7}, "in_equilibrium_with": ["N₂ gas at 1000 K and 1 bar", "solid MgO from the Materials Project", "solid MgTiO₃ from the Materials Project", "solid TiN from the Materials Project"]}, "unpaired_electrons": {"+1": null, "0": 1, "-1": 0}, "capture_of_a_carrier": {"charge_before": 0, "captures": "electron", "zero_phonon_line_eV": 3.5, "relaxation_energy_eV": null, "mean_phonon_energy_meV": null, "huang_rhys_factor": null, "classical_barrier_to_nonradiative_capture_eV": null, "emission_peak_if_radiative_eV": null, "emission_width_at_300_K_eV": null}}, "structure": {"origin_choice": 2, "cell": {"a": 8.378}, "sites": [["Mg", "16c", 0, 0, 0], ["Ti", "8b", 0.375, 0.375, 0.375], ["O", "32e", 0.2482, 0.2482, 0.2482]], "relaxed_in": "r²SCAN", "starting_structure": "a calculated one from the Open Quantum Materials Database"}, "ground_state": {"method": "r²SCAN", "program": "our DFT code", "energy_above_hull_meV_per_atom": 0, "magnetic_order": "none"}, "notes_on_the_results": {"notes": ["Aligned by the mean electrostatic potential, HSE06's valence-band top lies 0.76 eV below r²SCAN's, and its conduction-band bottom 0.56 eV above r²SCAN's, whose gap is 4.97 eV with the supercell's settings. Unless it is said below, a deep level stays put while those edges move, so its depth changes by that edge's shift.", "The formation energies and levels are from single points in our DFT code with r²SCAN, at the same k-point, on the structures that VASP relaxed: the perfect cell's and the defect's at charges of +1, 0 and −1. The elements' energies are our DFT code's too, as the chemical potentials are. The structures, the spins, the orbitals that decide which states count and the relaxation that follows a capture are VASP's. So are r²SCAN's own gap and band edges above, and the energy by which the perfect crystal traps a carrier, which therefore compares only roughly with the energies here.", "At a charge of −1, it has 1 Ti at 1.78 Å and 3 Mg at 2.08 Å, where O had 1 Ti at 1.84 Å and 3 Mg at 2.08 Å. At a charge of 0, with one unpaired electron and 73% of the atoms' spin on one N, it has 1 Ti at 1.89 Å and 3 Mg at 2.14 to 2.20 Å, where O had 1 Ti at 1.84 Å and 3 Mg at 2.08 Å. At a charge of +1, with two unpaired electrons and 73% of the atoms' spin on one N, it has 1 Ti at 2.03 Å and 3 Mg at 2.29 Å, where O had 1 Ti at 1.84 Å and 3 Mg at 2.08 Å.", "At a charge of 0 the defect can capture an electron from the conduction-band bottom, which frees 3.50 eV. The energy that the atoms then give to phonons is too sensitive to the small forces that were left on the initial structure, so it isn't given, and nor is what follows from it. Any error in HSE06's gap passes into these energies. The electron is taken from its band's edge, though by this method it first traps itself in this crystal, by 1.04 eV, which would lower the zero-phonon line by as much.", "N₂ and O₂ are taken as no richer than at 1000 K and 1 bar, and all else is at 0 K. With the Fermi level less than 0.51 eV below the conduction-band bottom its energy is below zero, so it would form until it had pushed the Fermi level back.", "With two or more holes, this defect may have a lower structure than the search found, since the atoms around it can then bond or move in more ways than were tried. So the values that this is likeliest to change aren't given, and the others are for the structures that were found."]}, "run_times": {"this_property": ["Our DFT code, r²SCAN single point (14 atoms, 4×4×4 k-mesh): 5 s on 4 vCPUs (AMD EPYC).", "Our DFT code, HSE06 single point with band energies (14 atoms, 4×4×4 k-mesh, bands at 1 k-point): 31 s on 16 vCPUs (AMD EPYC).", "Our DFT code, r²SCAN single point with band energies (14 atoms, 5×5×5 k-mesh, bands at 4 k-points): 9 s on 4 vCPUs (AMD EPYC).", "Our DFT code, r²SCAN DFPT Γ-point phonons, permittivity and Born charges with their ground state (14 atoms, 4×4×4 k-mesh, further k-points of its own for the field's response): 22 s on 16 vCPUs (AMD EPYC).", "pydefect, finite-size charge corrections, 11 runs: 2 to 4 s each on 4 vCPUs (AMD EPYC), summing to 31 s.", "Our DFT code, r²SCAN single point, 4 runs (84 atoms, 1 k-point): from 27 s to 1.8 min (spin-polarised) on 4 vCPUs (Intel Xeon), summing to 3.8 min.", "Its runs, timed or not, include those on the perfect crystal, and any on an element, but not those behind its hull of competing phases."]}}